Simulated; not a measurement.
{"formula": "GeSi2As3", "space_group": "C2/m", "property": "point defect", "of": {"defect": "O on As's site", "site": ["As", "4i", 0.3344, 0, 0.3269]}, "method": {"name": "HSE06 supercell at one k-point, with the atoms held where r²SCAN+rVV10 left them after a search in PBEsol, and corrected for its size", "program": "VASP 6.6.1, with our DFT code for the band gap and the permittivities, our DFT code for the step to the valence-band top, and pydefect 0.10.1 for the correction", "known_error": "Twenty donors' levels were 0.13 eV from measured ones on average, but the eight deeper than 0.1 eV were 0.3 off and the worst 1.2. Any check of this hybrid's levels against measurement, here or in the notes, used r²SCAN's step from the supercell's highest filled level to the valence-band top. None was repeated with the hybrid's own step, which is used here. That step is calculated in our DFT code, and is taken to be the same in VASP."}, "notes": ["Charges from +1 to −1 were calculated, in a supercell of 48 atoms whose images lie 9.8 Å apart. There, at one mean-value k-point, away from Γ, VASP relaxed 13 defect structures with PBEsol, and then, with r²SCAN+rVV10, the best at each charge that the defect held. A relaxation stops, often at its first step in the second functional, once it is predicted to gain under 4 meV more in the first or 8 meV in the second, and that gain is counted. One that runs out of steps may have up to 50 meV left. The size correction (after Kumagai and Oba) uses a static permittivity of 8.8 to 12.5 by axis. Of three sites it is on the one that is lowest at a charge of +1, by 0.20 and 0.28 eV in PBEsol. Its other charges were started only there, and on another site its levels may differ.", "Only the nearest neighbours are listed, so longer bonds may be left out."], "caution": "The crystal's structure or ground state is in some doubt; see the notes after the results.", "values": {"host_band_gap_eV": 1.25, "stable_charges": [1, -1], "transition_levels": [{"charges": "+1/-1", "above_valence_band_eV": 0.3, "below_conduction_band_eV": 0.95}]}, "structure": {"cell": {"a": 16.132, "b": 3.707, "c": 9.63, "beta": 105.05}, "sites": [["Ge", "4i", 0.0682, 0, 0.0923], ["Si", "4i", 0.262, 0, 0.7066], ["Si", "4i", 0.3683, 0, 0.582], ["As", "4i", 0.0388, 0, 0.3325], ["As", "4i", 0.3344, 0, 0.3269], ["As", "4i", 0.3426, 0, 0.9507]], "relaxed_in": "r²SCAN+rVV10", "starting_structure": "a calculated one from the Open Quantum Materials Database"}, "ground_state": {"method": "r²SCAN+rVV10", "program": "our DFT code", "energy_above_hull_meV_per_atom": 0, "magnetic_order": "none"}, "notes_on_the_results": {"notes": ["VASP then ran HSE06 on three of the defect's structures and on the perfect cell, with the atoms held. Those are the states that were stable in r²SCAN or might become so, and the hybrid hasn't tested any other charge. The valence-band top is the perfect cell's highest level, moved by HSE06's own step from its k-point to the true top, and the gap of 1.3 eV is HSE06's by our DFT code. The step from the perfect cell's highest filled level to the valence-band top is 0.33 eV, by two HSE06 runs in our DFT code on r²SCAN+rVV10's structures: the perfect supercell at its one k-point, and the crystal's own cell on a k-mesh. Having only one k-point shifts that level, usually downwards through the exact exchange, and counting the step from it cancels that error.", "As the Fermi level rises through the gap, the defect's charge goes from +1 to −1. (+1/−1) lies 0.30 eV above the valence-band top and 0.95 eV below the conduction-band bottom. It takes more than one electron at once (negative U), and there the charge 0 lies 0.24 eV higher by a hydrogen-like estimate.", "Counting from the valence-band top, the study from r²SCAN+rVV10's energies, in the same gap, has (+1/−1) at 0.23 eV.", "At a charge of +1, it has 3 Si at 1.84 to 1.92 Å, where As had 3 Si at 2.38 Å, and lies 1.0 Å off the site. At a charge of −1, it has 2 Si at 1.65 to 1.70 Å, where As had 3 Si at 2.38 Å (of which 1 Si is now 2.89 Å away), and lies 1.0 Å off the site, and one Si atom has moved 0.8 Å towards the defect's site.", "The remaining notes are on the crystal's structure and ground state.", "At its size, the gap in r²SCAN+rVV10 is typically 20 to 40% too narrow, by our tests, and can be under half the real one."]}, "run_times": {"this_property": ["Our DFT code, r²SCAN single point, 2 runs (12 atoms): 7 s (36 k-points) and 13 s (144 k-points) on 4 vCPUs (AMD EPYC).", "Our DFT code, r²SCAN single point with band energies (12 atoms, 36 k-points, bands at 90 k-points): 5 s on 16 vCPUs (AMD EPYC).", "Our DFT code, r²SCAN single point with band energies, 2 runs (12 atoms, 36 k-points): 13 s (bands at 32 k-points) and 16 s (bands at 45 k-points) on 4 vCPUs (AMD EPYC).", "Our DFT code, HSE06 single point with band energies (12 atoms, 60 k-points, bands at 4 k-points): 2.5 min on 16 vCPUs (AMD EPYC).", "Our DFT code, r²SCAN single point with band energies (12 atoms, 81 k-points, bands at 4 k-points): 12 s on 4 vCPUs (AMD EPYC).", "Our DFT code, r²SCAN DFPT Γ-point phonons, permittivity and Born charges with their ground state (12 atoms, 96 k-points, further k-points of its own for the field's response): 1.9 min on 16 vCPUs (AMD EPYC).", "pydefect, finite-size charge corrections, 14 runs: 2 to 3 s each on 4 vCPUs (Intel Xeon), summing to 33 s.", "Our DFT code, HSE06 single point of the perfect supercell for the step to the valence-band top (48 atoms, 1 k-point): 20 s on 16 vCPUs (Intel Xeon).", "Our DFT code, HSE06 single point with band edges for the step to the valence-band top (12 atoms, 84 k-points): 31 s on 16 vCPUs (Intel Xeon).", "Its runs, timed or not, include those on the perfect crystal, and the semilocal search for the defect's structures."]}}